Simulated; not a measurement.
{"step": "C2H5* + O* → CH3CH* + OH*", "face": "Rh(100)", "about": "Part of a network of reactions for the thermal atomic layer deposition of Rh on itself. The slab was cut from the crystal at rev-vdW-DF2's lattice (a = 3.811 Å), and is 7.6 Å thick, with its lowest 60% of atoms held. In rev-vdW-DF2 its surface energy is 14% above that of the lowest face that was tried, (111). In rev-vdW-DF2's tests of this slab with Cl, CO and an adatom, a finer k-mesh than the energies' moved an energy of adsorption by up to 0.01 eV (0.6%), a wider cell (where the site was the same) by 0.007 eV (0.4%), and more held layers by 0.02 eV (1.1%), where the percentages are of those energies' mean size.", "method": "Plane-wave PAW DFT in our DFT code. rev-vdW-DF2 made the structures and vibrations, from starts that learned potentials proposed, and r²SCAN+rVV10, optB88-vdW and RPBE are single points on those structures. optB88-vdW is close kin to rev-vdW-DF2, so their agreement shows little, and RPBE has no dispersion, so it binds large fragments too weakly. A star marks what is adsorbed. Each fragment is alone in its cell on a clean face, where a film that grows is crowded and rough. Energies are electronic, with no zero-point energy unless they say so. The slab is Rh80, with its lowest 48 atoms held, in a cell of 1.16 nm² by 25 Å, with a dipole correction. Its k-mesh is 2×2 shifted for structures and 3×3 for energies, which are extrapolated from a Gaussian smearing of 0.2 eV. Each energy had a search for lower electronic states. rev-vdW-DF2's also tested for a magnet, and the other methods have spin only where it found one. Wavenumbers are with the slab held still, so by the reduced mass the stretch of a bond to one of its atoms is too low, by up to about half where that atom is much the lighter. Reactants and products are each at their lowest found, and apart, from runs that aren't among those timed here. Atoms count as bonded within 1.22 times the sum of their covalent radii plus 0.1 Å, and hollows of different stacking aren't told apart.", "search": "The learned potential PET-MAD began 18 scans and 40 guesses with the bonds half made, and refined the lowest, which it also tried at 24 other places. Another learned potential climbed from 32 copies of the lowest tops. DFT tried 3 of the lowest paths, and a lower one may exist. Moves between sites and conformers are taken to be faster than the step. One calculator jumped between all these structures, which is the likely cause of any warning on its trajectory's energy.", "known_errors": ["Against 15 barriers of small molecules on Ru, Rh, Ir and NiAl, derived from measurements (three are those of functionals that match molecular beams, one of them RPBE), the mean absolute error was 0.41 eV (46% of the mean size) in rev-vdW-DF2, 0.50 (55%) in r²SCAN+rVV10, 0.35 (39%) in optB88-vdW and 0.16 (18%) in RPBE. On average rev-vdW-DF2 put the 7 from the gas 0.56 eV (77%) too low, the 5 splittings on the surface 0.29 eV (31%) too low and the 3 recombinations 0.28 eV (22%) too high. In rev-vdW-DF2, 29 differences between them of over 0.2 eV (0.87 on average) were 58% off, and 86% had the right sign. So rev-vdW-DF2 missed our pass mark (0.2 eV and 25%, with differences under 50% off and 85% right in sign). RPBE met it. Trends between faces are barely tested. No measured case had a halogen, a precursor or a large ligand, or was on Mo or a silicide.", "A random 162 steps were searched again on PET-MAD alone, about three times as hard and from another seed. In rev-vdW-DF2 its top was over 0.1 eV lower (about 14% of a typical barrier) in 24, and that much higher in 11. Only 10 of the lower ones were converged saddles that lead to the products, and those were at most 0.5 eV lower.", "As a test of the program alone, VASP made r²SCAN+rVV10 single points on the same structures for 1099 steps of smaller fragments without spin. Its barriers differed from our DFT code's by a mean 0.004 eV (0.6% of their mean size), and by at most 0.03."], "outcome": "The top is a saddle that was converged on DFT's forces, with a negative curvature along its mode. DFT relaxations from its two sides gave the structures before and after it. Those could stop at 0.05 eV/Å, so either may be a shelf and no true minimum.", "top_above_the_reactants_eV": {"rev-vdW-DF2": 0.83, "r²SCAN+rVV10": 0.94, "optB88-vdW": 0.89, "RPBE": 0.84, "range": "0.11 eV, 13% of their mean size (0.11 eV without RPBE)"}, "reaction_energy_eV": {"rev-vdW-DF2": -0.35, "r²SCAN+rVV10": -0.39, "optB88-vdW": -0.27, "RPBE": -0.37, "range": "0.12 eV, 35% of their mean size (0.12 eV without RPBE)", "signs": "agree"}, "rates": {"about": "By transition-state theory, at kT/h over the highest in free energy of the top and the two sides, with no tunnelling, diffusion or count of equivalent paths. Where two fragments meet, a constant is per site, and is to be multiplied by both coverages. The adsorbate's atoms vibrate harmonically on a rigid slab, with imaginary modes and those under 50 cm⁻¹ raised to that, which understates the entropy of what is loosely bound.", "°C": [200, 300, 400], "forward": {"rev-vdW-DF2_zero_point_change_to_the_top_eV": -0.13, "rev-vdW-DF2_prefactor_over_the_top_at_300_°C_per_s": "1.4e+12", "log10_rate_constant_per_s": {"rev-vdW-DF2": [4.6, 5.9, 6.9], "r²SCAN+rVV10": [3.5, 5.0, 6.1], "optB88-vdW": [4.0, 5.4, 6.4], "RPBE": [4.6, 5.9, 6.9], "range": [1.1, 0.9, 0.8], "range_without_RPBE": [1.1, 0.9, 0.8]}}, "backward": {"rev-vdW-DF2_zero_point_change_to_the_top_eV": -0.11, "rev-vdW-DF2_prefactor_over_the_top_at_300_°C_per_s": "3.5e+12", "log10_rate_constant_per_s": {"rev-vdW-DF2": [1.1, 3.1, 4.5], "r²SCAN+rVV10": [-0.5, 1.8, 3.4], "optB88-vdW": [1.3, 3.3, 4.7], "RPBE": [0.8, 2.9, 4.3], "range": [1.8, 1.5, 1.3], "range_without_RPBE": [1.8, 1.5, 1.3]}}}, "in_rev-vdW-DF2": {"apart": {"C2H5*": "C to 2 Rh; H to 1 Rh", "O*": "O to 4 Rh", "CH3CH*": "C to 4 Rh; H to 2 Rh", "OH*": "O to 2 Rh"}, "along_the_path": {"before": {"eV_against_the_top_on_the_structures_mesh": -0.73, "parting_C1–H3_Å": 1.1, "forming_H3–O8_Å": 2.37, "bonded": "C to 2 Rh; H to 1 Rh; O to 2 Rh"}, "top": {"eV_against_the_top_on_the_structures_mesh": 0.0, "parting_C1–H3_Å": 1.37, "forming_H3–O8_Å": 1.24, "bonded": "C to 2 Rh; H to 1 Rh; O to 2 Rh"}, "after": {"eV_against_the_top_on_the_structures_mesh": -0.97, "parting_C1–H3_Å": 2.68, "forming_H3–O8_Å": 0.98, "bonded": "C to 2 Rh; O to 2 Rh"}}, "at_the_top": {"bonds_to_the_slab_Å": {"C1–Rh(s)": [2.02, 2.21], "H2–Rh(s)": [1.81], "O8–Rh(s)": [1.98, 1.99]}, "own_bonds_Å": {"C1–H2": 1.19, "C1–H3": 1.37, "C1–C4": 1.51, "C4–H5": 1.11, "C4–H6": 1.1, "C4–H7": 1.1, "H3–O8": 1.24}, "bader_charge_e": -0.7, "bader_charges_e": {"C1": -0.37, "H2": 0.03, "H3": 0.39, "C4": 0.02, "H5": 0.02, "H6": 0.02, "H7": 0.02, "O8": -0.82}, "work_function_eV": {"clean": 5.37, "with_it": 5.08}, "d_band_centre_of_the_bonded_atoms_when_clean_eV": -1.69, "largest_move_of_a_slab_atom_Å": 0.13, "wavenumbers_cm-1": "1463i 95 115 129 219 277 365 417 481 517 637 923 965 1026 1094 1300 1330 1353 1403 1409 2072 2883 2945 2995", "structure_Å": "C1 0.00 0.00 1.70; H2 0.27 1.15 1.81; H3 1.36 -0.12 1.81; C4 -0.90 -0.35 2.86; H5 -1.94 -0.02 2.67; H6 -0.92 -1.44 3.02; H7 -0.55 0.12 3.79; O8 2.54 0.06 1.48; Rh(s) -0.08 -1.22 0.10; Rh(s) -0.14 1.50 0.08; Rh(s) 2.67 -1.33 0.08; Rh(s) 2.66 1.48 0.10"}}, "run_times": ["a search for a fragment's poses with the learned potential PET-MAD (87 atoms): 200 s on 16 vCPUs (Intel Xeon).", "a search for a step's saddles with the learned potential PET-MAD (88 atoms): 2,793 s on 16 vCPUs (Intel Xeon).", "rev-vdW-DF2 search for a saddle and its ends in our DFT code, with the learned potential PET-MAD choosing the steps (88 atoms): 1,586 s on 16 vCPUs (Intel Xeon).", "rev-vdW-DF2 relaxation of a slab in our DFT code (80 atoms): 67 s on 16 vCPUs (Intel Xeon).", "rev-vdW-DF2 single point on a slab in our DFT code, with a search for lower electronic states, 3 runs (80 to 88 atoms): 36 to 586 s each on 16 vCPUs (AMD EPYC).", "r²SCAN+rVV10 single point on a slab in our DFT code, with a search for lower electronic states, 2 runs (80 to 88 atoms): 157 to 961 s each on 16 vCPUs (AMD EPYC, Intel Xeon).", "optB88-vdW single point on a slab in our DFT code, with a search for lower electronic states, 2 runs (80 to 88 atoms): 129 to 166 s each on 16 vCPUs (AMD EPYC, Intel Xeon).", "RPBE single point on a slab in our DFT code, with a search for lower electronic states, 2 runs (80 to 88 atoms): 51 to 153 s each on 16 vCPUs (AMD EPYC, Intel Xeon).", "searches for saddles and their ends with a learned potential, and not DFT (88 atoms): 13 s on one shared H100.", "rev-vdW-DF2 force constants of an adsorbate by finite differences in our DFT code, 2 runs (88 atoms): 533 to 699 s each on 16 vCPUs (AMD EPYC, Intel Xeon)."]}